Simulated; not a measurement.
{"material": "amorphous Sn₀.₉Ta₀.₁O₂.₀₅ on GaN", "family": "amorphous insulators on GaN and silicon carbide", "design": {"channel": "GaN", "host": "Sn", "guest": "Ta", "share": 0.1, "nitrogen": 0}, "what": "one periodic stack of amorphous Sn₀.₉Ta₀.₁O₂.₀₅ and GaN(0001), with two interfaces", "formula": "Ga120Sn34Ta4H18N120O87", "method": "Quenched from the melt with the learned potential PET-MAD, and partly relaxed in r²SCAN with the channel's inner planes held. The barriers use this stack's line-up, HSE06 edges for the channel, and dielectric-dependent PBE0 edges for the vibrating glass. The channel is two mirrored halves, whose backs are capped with hydrogen and face each other across a gap.", "check_against_measurements": {"summary": "Barriers for holes were compared with 18 photoemission values from three groups, mostly of simple oxides on GaN. A change of insulator within one group's values was 0.63 eV off, against 1.03 eV for predicting no change, but among the metal oxides alone it was hardly better than predicting no change. Barriers for electrons failed the same check (1.6 eV off, no better than no change), and oxynitrides, the interface's own dipole and the other properties are unchecked.", "properties": {"barrier for holes": {"bar": "missed, with an error in a change of 0.63 eV, where 0.5 was allowed and predicting no change gives 1.03", "least_change_taken_as_resolved": "0.65 eV"}}, "failed": {"barrier for electrons": "an error in a change of 1.63 eV, against a bar of 0.50 and 1.60 for predicting no change"}}, "known_limit": "Against 12 measured cases on GaN and SiC, ten of this method's conduction edges were within about 0.8 eV, as often high as low. MgO's was about 3 eV too low, and that of an oxide of Al and Ti 1.5 eV too high. So a change in the barrier for electrons between insulators was no better than predicting none.", "caveats": ["By our own rule, a cell is partly crystallised if its cations' strongest Bragg peak is over half a perfect crystal's. Glassy ones have 0.15 to 0.4 of it, and some lie between.", "The hybrid's gaps of these glasses can miss those of real films by about 2 eV either way. Silica's is 9.9 eV against a measured 8.9 (Afanas'ev and Stesmans, 2000), and MgO's barriers on GaN are 2.3 eV for holes and 0.1 for electrons, against a measured 1.2 and 2.8 (Supardan and colleagues, 2019)."], "quench_ps": 14.4, "partly_crystallised": false, "strongest_bragg_peak_of_the_cations": 0.313, "barriers_ev": {"electrons": -1.471, "holes": 1.727}, "r2scan_gap_at_one_k_point_ev": 1.024, "largest_force_left_ev_angstrom": 0.098, "structure_from_learned_potential": {"lattice_angstrom": [[9.567, 5.524, 0.0], [-9.567, 5.524, 0.0], [0.0, 0.0, 46.545]], "sites_fractional": [["Ga", 0.0075, 0.5015, 0.6031], ["Ga", 0.1743, 0.8329, 0.6021], ["Ga", 0.007, 0.001, 0.6022], ["Ga", 0.1728, 0.3336, 0.6038], ["Ga", 0.3477, 0.6637, 0.6037], ["Ga", 0.3411, 0.1697, 0.6013], ["Ga", 0.51, 0.5091, 0.6041], ["Ga", 0.6683, 0.8216, 0.6056], ["Ga", 0.5071, 0.0043, 0.604], ["Ga", 0.6738, 0.3363, 0.6021], ["Ga", 0.8448, 0.6669, 0.6022], ["Ga", 0.8341, 0.1633, 0.605], ["N", 0.1737, 0.6665, 0.5888], ["N", 0.3408, 0.0021, 0.5889], ["N", 0.1726, 0.1685, 0.5889], ["N", 0.3363, 0.4953, 0.5883], ["N", 0.5075, 0.8387, 0.5899], ["N", 0.5066, 0.3353, 0.5885], ["N", 0.6811, 0.6666, 0.5879], ["N", 0.8368, 0.9985, 0.5904], ["N", 0.6718, 0.1666, 0.5894], ["N", 0.842, 0.4994, 0.5882], ["N", 0.0101, 0.8372, 0.5887], ["N", 0.0021, 0.3299, 0.5906], ["Ga", 0.1675, 0.6664, 0.5474], ["Ga", 0.3347, 0.0002, 0.5472], ["Ga", 0.1674, 0.1674, 0.5472], ["Ga", 0.3338, 0.4995, 0.5473], ["Ga", 0.5011, 0.8341, 0.5481], ["Ga", 0.5011, 0.3344, 0.5472], ["Ga", 0.6682, 0.6667, 0.5472], ["Ga", 0.8329, 0.9993, 0.5482], ["Ga", 0.6672, 0.1662, 0.5475], ["Ga", 0.8345, 0.5001, 0.547], ["Ga", 0.001, 0.8336, 0.5471], ["Ga", 1.0, 0.3325, 0.5481], ["N", 0.0, 0.5, 0.5333], ["N", 0.1667, 0.8333, 0.5333], ["N", 0.0, 0.0, 0.5333], ["N", 0.1667, 0.3333, 0.5333], ["N", 0.3333, 0.6667, 0.5333], ["N", 0.3333, 0.1667, 0.5333], ["N", 0.5, 0.5, 0.5333], ["N", 0.6667, 0.8333, 0.5333], ["N", 0.5, 0.0, 0.5333], ["N", 0.6667, 0.3333, 0.5333], ["N", 0.8333, 0.6667, 0.5333], ["N", 0.8333, 0.1667, 0.5333], ["Ga", 0.0, 0.5, 0.4912], ["Ga", 0.1667, 0.8333, 0.4912], ["Ga", 0.0, 0.0, 0.4912], ["Ga", 0.1667, 0.3333, 0.4912], ["Ga", 0.3333, 0.6667, 0.4912], ["Ga", 0.3333, 0.1667, 0.4912], ["Ga", 0.5, 0.5, 0.4912], ["Ga", 0.6667, 0.8333, 0.4912], ["Ga", 0.5, 0.0, 0.4912], ["Ga", 0.6667, 0.3333, 0.4912], ["Ga", 0.8333, 0.6667, 0.4912], ["Ga", 0.8333, 0.1667, 0.4912], ["N", 0.1667, 0.6667, 0.4775], ["N", 0.3333, 1.0, 0.4775], ["N", 0.1667, 0.1667, 0.4775], ["N", 0.3333, 0.5, 0.4775], ["N", 0.5, 0.8333, 0.4775], ["N", 0.5, 0.3333, 0.4775], ["N", 0.6667, 0.6667, 0.4775], ["N", 0.8333, 1.0, 0.4775], ["N", 0.6667, 0.1667, 0.4775], ["N", 0.8333, 0.5, 0.4775], ["N", 0.0, 0.8333, 0.4775], ["N", 1.0, 0.3333, 0.4775], ["Ga", 0.1667, 0.6667, 0.4354], ["Ga", 0.3333, 1.0, 0.4354], ["Ga", 0.1667, 0.1667, 0.4354], ["Ga", 0.3333, 0.5, 0.4354], ["Ga", 0.5, 0.8333, 0.4354], ["Ga", 0.5, 0.3333, 0.4354], ["Ga", 0.6667, 0.6667, 0.4354], ["Ga", 0.8333, 1.0, 0.4354], ["Ga", 0.6667, 0.1667, 0.4354], ["Ga", 0.8333, 0.5, 0.4354], ["Ga", 0.0, 0.8333, 0.4354], ["Ga", 1.0, 0.3333, 0.4354], ["N", 0.0, 0.5, 0.4217], ["N", 0.1667, 0.8333, 0.4217], ["N", 0.0, 0.0, 0.4217], ["N", 0.1667, 0.3333, 0.4217], ["N", 0.3333, 0.6667, 0.4217], ["N", 0.3333, 0.1667, 0.4217], ["N", 0.5, 0.5, 0.4217], ["N", 0.6667, 0.8333, 0.4217], ["N", 0.5, 0.0, 0.4217], ["N", 0.6667, 0.3333, 0.4217], ["N", 0.8333, 0.6667, 0.4217], ["N", 0.8333, 0.1667, 0.4217], ["Ga", 0.0, 0.5, 0.3796], ["Ga", 0.1667, 0.8333, 0.3796], ["Ga", 0.0, 0.0, 0.3796], ["Ga", 0.1667, 0.3333, 0.3796], ["Ga", 0.3333, 0.6667, 0.3796], ["Ga", 0.3333, 0.1667, 0.3796], ["Ga", 0.5, 0.5, 0.3796], ["Ga", 0.6667, 0.8333, 0.3796], ["Ga", 0.5, 0.0, 0.3796], ["Ga", 0.6667, 0.3333, 0.3796], ["Ga", 0.8333, 0.6667, 0.3796], ["Ga", 0.8333, 0.1667, 0.3796], ["N", 0.1667, 0.6667, 0.3659], ["N", 0.3333, 1.0, 0.3659], ["N", 0.1667, 0.1667, 0.3659], ["N", 0.3333, 0.5, 0.3659], ["N", 0.5, 0.8333, 0.3659], ["N", 0.5, 0.3333, 0.3659], ["N", 0.6667, 0.6667, 0.3659], ["N", 0.8333, 1.0, 0.3659], ["N", 0.6667, 0.1667, 0.3659], ["N", 0.8333, 0.5, 0.3659], ["N", 0.0, 0.8333, 0.3659], ["N", 1.0, 0.3333, 0.3659], ["H", 0.3333, 1.0, 0.3439], ["H", 0.1667, 0.1667, 0.3439], ["H", 0.3333, 0.5, 0.3439], ["H", 0.5, 0.8333, 0.3439], ["H", 0.6667, 0.6667, 0.3439], ["H", 0.6667, 0.1667, 0.3439], ["H", 0.8333, 0.5, 0.3439], ["H", 0.0, 0.8333, 0.3439], ["H", 1.0, 0.3333, 0.3439], ["Ga", 0.0002, 0.4995, 0.0001], ["Ga", 0.1597, 0.8291, 0.9987], ["Ga", 0.9988, 0.9953, 0.0002], ["Ga", 0.1628, 0.3327, 0.0], ["Ga", 0.3373, 0.6716, 0.0002], ["Ga", 0.3287, 0.1591, 0.997], ["Ga", 0.4988, 0.4936, 0.0046], ["Ga", 0.6667, 0.8368, 0.9997], ["Ga", 0.4937, 0.9984, 0.9987], ["Ga", 0.6647, 0.3346, 0.0], ["Ga", 0.8273, 0.6652, 0.0014], ["Ga", 0.8341, 0.1694, 0.9997], ["N", 0.1685, 0.6677, 0.013], ["N", 0.3269, 0.9937, 0.0135], ["N", 0.1651, 0.1652, 0.0128], ["N", 0.3325, 0.5014, 0.0142], ["N", 0.5011, 0.8371, 0.014], ["N", 0.4953, 0.3233, 0.0148], ["N", 0.662, 0.6682, 0.0148], ["N", 0.8342, 0.0018, 0.0138], ["N", 0.663, 0.1653, 0.0124], ["N", 0.8317, 0.5002, 0.0143], ["N", 0.9966, 0.8289, 0.0144], ["N", 0.9988, 0.3338, 0.0148], ["Ga", 0.1671, 0.6673, 0.0552], ["Ga", 0.3325, 0.9993, 0.055], ["Ga", 0.1672, 0.1666, 0.0549], ["Ga", 0.3324, 0.5003, 0.0559], ["Ga", 0.5004, 0.8342, 0.0555], ["Ga", 0.4991, 0.3302, 0.0561], ["Ga", 0.6667, 0.668, 0.0563], ["Ga", 0.8338, 0.0006, 0.0554], ["Ga", 0.666, 0.1661, 0.0549], ["Ga", 0.8333, 0.4999, 0.0557], ["Ga", 0.0003, 0.833, 0.0558], ["Ga", 0.9999, 0.3334, 0.0559], ["N", 0.0, 0.5, 0.0695], ["N", 0.1667, 0.8333, 0.0695], ["N", 0.0, 0.0, 0.0695], ["N", 0.1667, 0.3333, 0.0695], ["N", 0.3333, 0.6667, 0.0695], ["N", 0.3333, 0.1667, 0.0695], ["N", 0.5, 0.5, 0.0695], ["N", 0.6667, 0.8333, 0.0695], ["N", 0.5, 0.0, 0.0695], ["N", 0.6667, 0.3333, 0.0695], ["N", 0.8333, 0.6667, 0.0695], ["N", 0.8333, 0.1667, 0.0695], ["Ga", 0.0, 0.5, 0.1116], ["Ga", 0.1667, 0.8333, 0.1116], ["Ga", 0.0, 0.0, 0.1116], ["Ga", 0.1667, 0.3333, 0.1116], ["Ga", 0.3333, 0.6667, 0.1116], ["Ga", 0.3333, 0.1667, 0.1116], ["Ga", 0.5, 0.5, 0.1116], ["Ga", 0.6667, 0.8333, 0.1116], ["Ga", 0.5, 0.0, 0.1116], ["Ga", 0.6667, 0.3333, 0.1116], ["Ga", 0.8333, 0.6667, 0.1116], ["Ga", 0.8333, 0.1667, 0.1116], ["N", 0.1667, 0.6667, 0.1254], ["N", 0.3333, 1.0, 0.1254], ["N", 0.1667, 0.1667, 0.1254], ["N", 0.3333, 0.5, 0.1254], ["N", 0.5, 0.8333, 0.1254], ["N", 0.5, 0.3333, 0.1254], ["N", 0.6667, 0.6667, 0.1254], ["N", 0.8333, 1.0, 0.1254], ["N", 0.6667, 0.1667, 0.1254], ["N", 0.8333, 0.5, 0.1254], ["N", 0.0, 0.8333, 0.1254], ["N", 1.0, 0.3333, 0.1254], ["Ga", 0.1667, 0.6667, 0.1674], ["Ga", 0.3333, 1.0, 0.1674], ["Ga", 0.1667, 0.1667, 0.1674], ["Ga", 0.3333, 0.5, 0.1674], ["Ga", 0.5, 0.8333, 0.1674], ["Ga", 0.5, 0.3333, 0.1674], ["Ga", 0.6667, 0.6667, 0.1674], ["Ga", 0.8333, 1.0, 0.1674], ["Ga", 0.6667, 0.1667, 0.1674], ["Ga", 0.8333, 0.5, 0.1674], ["Ga", 0.0, 0.8333, 0.1674], ["Ga", 1.0, 0.3333, 0.1674], ["N", 0.0, 0.5, 0.1811], ["N", 0.1667, 0.8333, 0.1811], ["N", 0.0, 0.0, 0.1811], ["N", 0.1667, 0.3333, 0.1811], ["N", 0.3333, 0.6667, 0.1811], ["N", 0.3333, 0.1667, 0.1811], ["N", 0.5, 0.5, 0.1811], ["N", 0.6667, 0.8333, 0.1811], ["N", 0.5, 0.0, 0.1811], ["N", 0.6667, 0.3333, 0.1811], ["N", 0.8333, 0.6667, 0.1811], ["N", 0.8333, 0.1667, 0.1811], ["Ga", 0.0, 0.5, 0.2232], ["Ga", 0.1667, 0.8333, 0.2232], ["Ga", 0.0, 0.0, 0.2232], ["Ga", 0.1667, 0.3333, 0.2232], ["Ga", 0.3333, 0.6667, 0.2232], ["Ga", 0.3333, 0.1667, 0.2232], ["Ga", 0.5, 0.5, 0.2232], ["Ga", 0.6667, 0.8333, 0.2232], ["Ga", 0.5, 0.0, 0.2232], ["Ga", 0.6667, 0.3333, 0.2232], ["Ga", 0.8333, 0.6667, 0.2232], ["Ga", 0.8333, 0.1667, 0.2232], ["N", 0.1667, 0.6667, 0.2369], ["N", 0.3333, 1.0, 0.2369], ["N", 0.1667, 0.1667, 0.2369], ["N", 0.3333, 0.5, 0.2369], ["N", 0.5, 0.8333, 0.2369], ["N", 0.5, 0.3333, 0.2369], ["N", 0.6667, 0.6667, 0.2369], ["N", 0.8333, 1.0, 0.2369], ["N", 0.6667, 0.1667, 0.2369], ["N", 0.8333, 0.5, 0.2369], ["N", 0.0, 0.8333, 0.2369], ["N", 1.0, 0.3333, 0.2369], ["H", 0.3333, 1.0, 0.2589], ["H", 0.1667, 0.1667, 0.2589], ["H", 0.3333, 0.5, 0.2589], ["H", 0.5, 0.8333, 0.2589], ["H", 0.6667, 0.6667, 0.2589], ["H", 0.6667, 0.1667, 0.2589], ["H", 0.8333, 0.5, 0.2589], ["H", 0.0, 0.8333, 0.2589], ["H", 1.0, 0.3333, 0.2589], ["O", 0.2867, 0.4638, 0.9056], ["Sn", 0.6487, 0.5098, 0.9363], ["Ta", 0.4333, 0.3228, 0.6697], ["O", 0.2993, 0.7427, 0.7986], ["Sn", 0.2623, 0.4812, 0.8293], ["O", 0.3565, 0.1044, 0.901], ["O", 0.4983, 0.0237, 0.8079], ["O", 0.3341, 0.3507, 0.7376], ["O", 0.1959, 0.2967, 0.8072], ["O", 0.0065, 0.4943, 0.6439], ["O", 0.7154, 0.4604, 0.8292], ["O", 0.5366, 0.4013, 0.9012], ["O", 0.1764, 0.0952, 0.854], ["Sn", 0.0963, 0.886, 0.8594], ["Sn", 0.4709, 0.5842, 0.8819], ["O", 0.2562, 0.1833, 0.6897], ["Sn", 0.8535, 0.5199, 0.6661], ["O", 0.4133, 0.4482, 0.8489], ["Sn", 0.2944, 0.2595, 0.7756], ["Ta", 0.9398, 0.7593, 0.7855], ["O", 0.8783, 0.0913, 0.869], ["Sn", 0.9491, 0.7838, 0.9333], ["O", 0.5428, 0.6168, 0.9235], ["O", 0.965, 0.9519, 0.9617], ["O", 0.749, 0.8558, 0.7006], ["O", 0.2459, 0.6458, 0.6945], ["O", 0.89, 0.7783, 0.7489], ["Sn", 0.8532, 0.3881, 0.9372], ["O", 0.8938, 0.0878, 0.8058], ["O", 0.5272, 0.6843, 0.7374], ["Sn", 0.7717, 0.1816, 0.8834], ["Sn", 0.0339, 0.1265, 0.8354], ["Sn", 0.4391, 0.8679, 0.8635], ["O", 0.7912, 0.6732, 0.9628], ["O", 0.5141, 0.6619, 0.6285], ["O", 0.7108, 0.0342, 0.9154], ["O", 0.2043, 0.8595, 0.6419], ["O", 0.6338, 0.9167, 0.7694], ["O", 0.6262, 0.9091, 0.8396], ["Sn", 0.5902, 0.8871, 0.7202], ["Sn", 0.8735, 0.7664, 0.7072], ["Sn", 0.1811, 0.9972, 0.6665], ["O", 0.1166, 0.1161, 0.7559], ["O", 0.1287, 0.8204, 0.9585], ["O", 0.0831, 0.4907, 0.816], ["Sn", 0.1195, 0.1888, 0.7171], ["O", 0.4807, 0.2407, 0.8461], ["Sn", 0.1209, 0.5861, 0.7775], ["O", 0.1062, 0.8681, 0.904], ["O", 0.9985, 0.6903, 0.6961], ["O", 0.6553, 0.6643, 0.8602], ["O", 0.5449, 0.2677, 0.686], ["O", 0.1897, 0.3489, 0.6434], ["O", 0.7703, 0.7049, 0.8024], ["O", 0.0532, 0.1329, 0.9196], ["O", 0.3568, 0.1226, 0.7871], ["Sn", 0.342, 0.5262, 0.7224], ["O", 0.855, 0.346, 0.8566], ["O", 0.7134, 0.3378, 0.6404], ["O", 0.4366, 0.4989, 0.6868], ["Sn", 0.1781, 0.7489, 0.7217], ["O", 0.5111, 0.0119, 0.6454], ["O", 0.8303, 0.8566, 0.9113], ["O", 0.8127, 0.1358, 0.6458], ["O", 0.4587, 0.9707, 0.9591], ["Ta", 0.9024, 0.4957, 0.8331], ["O", 0.6842, 0.3668, 0.9603], ["Sn", 0.6838, 0.1929, 0.6716], ["Ta", 0.5163, 0.2338, 0.8844], ["Sn", 0.698, 0.0455, 0.8044], ["Sn", 0.3557, 0.5027, 0.9462], ["O", 0.5689, 0.0827, 0.8709], ["O", 0.0514, 0.5614, 0.7391], ["O", 0.7395, 0.2492, 0.8018], ["O", 0.2856, 0.6567, 0.6411], ["O", 0.2832, 0.9169, 0.6942], ["O", 0.72, 0.6027, 0.687], ["Sn", 0.3602, 0.8312, 0.6644], ["Sn", 0.8781, 0.015, 0.6674], ["O", 0.5386, 0.4511, 0.6411], ["O", 0.9395, 0.5893, 0.7927], ["O", 0.9216, 0.8973, 0.8486], ["O", 0.69, 0.2797, 0.907], ["O", 0.5559, 0.8036, 0.8906], ["O", 0.1502, 0.8106, 0.7643], ["Sn", 0.5264, 0.8657, 0.9332], ["O", 0.0068, 0.5129, 0.9616], ["O", 0.1778, 0.3615, 0.9614], ["O", 0.4877, 0.4544, 0.9657], ["O", 0.6767, 0.8836, 0.9609], ["O", 0.5094, 0.7935, 0.6816], ["O", 0.9452, 0.326, 0.9077], ["O", 0.1611, 0.3879, 0.7041], ["O", 0.2724, 0.5425, 0.7632], ["Sn", 0.1034, 0.2963, 0.8981], ["O", 0.0368, 0.0242, 0.6422], ["O", 0.9411, 0.1459, 0.6994], ["O", 0.8352, 0.3679, 0.6907], ["O", 0.8817, 0.6699, 0.6402], ["O", 0.5049, 0.3857, 0.7926], ["O", 0.3404, 0.166, 0.6418], ["Sn", 0.5996, 0.6762, 0.6668], ["O", 0.3904, 0.8219, 0.7397], ["Sn", 0.8649, 0.0306, 0.9386], ["Sn", 0.2869, 0.9215, 0.7992], ["Sn", 0.291, 0.968, 0.9337], ["O", 0.4577, 0.6132, 0.8061], ["O", 0.3423, 0.6469, 0.8586], ["Sn", 0.4498, 0.733, 0.7739], ["O", 0.8433, 0.5695, 0.9193], ["O", 0.751, 0.8465, 0.644], ["O", 0.6449, 0.0715, 0.7058], ["O", 0.0887, 0.8862, 0.8109], ["O", 0.9878, 0.6603, 0.8531], ["O", 0.3717, 0.8622, 0.9082], ["O", 0.1153, 0.3238, 0.8564], ["Sn", 0.1534, 0.4783, 0.6657], ["Sn", 0.5937, 0.551, 0.8216], ["O", 0.3826, 0.6854, 0.9601], ["Sn", 0.7571, 0.8722, 0.8705], ["Sn", 0.5548, 0.239, 0.8074], ["O", 0.0267, 0.9561, 0.6957], ["O", 0.3156, 0.1245, 0.9591], ["O", 0.8545, 0.1913, 0.9606], ["O", 0.2808, 0.8914, 0.8458]]}, "structure_after_r2scan": {"lattice_angstrom": [[9.567, 5.524, 0.0], [-9.567, 5.524, 0.0], [0.0, 0.0, 46.545]], "sites_fractional": [["Ga", 0.0032, 0.5014, 0.6027], ["Ga", 0.1702, 0.8333, 0.6015], ["Ga", 0.0026, 0.0022, 0.6014], ["Ga", 0.1693, 0.3341, 0.6034], ["Ga", 0.3433, 0.6644, 0.6035], ["Ga", 0.3372, 0.1696, 0.6011], ["Ga", 0.5048, 0.508, 0.6037], ["Ga", 0.6639, 0.8214, 0.6053], ["Ga", 0.5033, 0.0045, 0.6035], ["Ga", 0.6699, 0.3363, 0.6015], ["Ga", 0.8409, 0.6674, 0.602], ["Ga", 0.8299, 0.1634, 0.6048], ["N", 0.1701, 0.6666, 0.5889], ["N", 0.3373, 0.0022, 0.5888], ["N", 0.1696, 0.1693, 0.5887], ["N", 0.3328, 0.4964, 0.5882], ["N", 0.5041, 0.8387, 0.5901], ["N", 0.5029, 0.3348, 0.5884], ["N", 0.6765, 0.6664, 0.5881], ["N", 0.8323, 0.9986, 0.5903], ["N", 0.6684, 0.1668, 0.5894], ["N", 0.8386, 0.5001, 0.5882], ["N", 0.006, 0.8375, 0.5887], ["N", 0.9985, 0.3301, 0.5907], ["Ga", 0.1671, 0.6663, 0.5472], ["Ga", 0.3344, 0.0004, 0.5469], ["Ga", 0.1672, 0.1677, 0.5469], ["Ga", 0.3334, 0.4995, 0.547], ["Ga", 0.5007, 0.8341, 0.5478], ["Ga", 0.5006, 0.3342, 0.547], ["Ga", 0.6678, 0.6667, 0.547], ["Ga", 0.8323, 0.9996, 0.548], ["Ga", 0.667, 0.1663, 0.5473], ["Ga", 0.8343, 0.5003, 0.5468], ["Ga", 0.0005, 0.8336, 0.5469], ["Ga", 0.9996, 0.3326, 0.5479], ["N", 0.0, 0.5, 0.5333], ["N", 0.1667, 0.8333, 0.5333], ["N", 0.0, 0.0, 0.5333], ["N", 0.1667, 0.3333, 0.5333], ["N", 0.3333, 0.6667, 0.5333], ["N", 0.3333, 0.1667, 0.5333], ["N", 0.5, 0.5, 0.5333], ["N", 0.6667, 0.8333, 0.5333], ["N", 0.5, 0.0, 0.5333], ["N", 0.6667, 0.3333, 0.5333], ["N", 0.8333, 0.6667, 0.5333], ["N", 0.8333, 0.1667, 0.5333], ["Ga", 0.0, 0.5, 0.4912], ["Ga", 0.1667, 0.8333, 0.4912], ["Ga", 0.0, 0.0, 0.4912], ["Ga", 0.1667, 0.3333, 0.4912], ["Ga", 0.3333, 0.6667, 0.4912], ["Ga", 0.3333, 0.1667, 0.4912], ["Ga", 0.5, 0.5, 0.4912], ["Ga", 0.6667, 0.8333, 0.4912], ["Ga", 0.5, 0.0, 0.4912], ["Ga", 0.6667, 0.3333, 0.4912], ["Ga", 0.8333, 0.6667, 0.4912], ["Ga", 0.8333, 0.1667, 0.4912], ["N", 0.1667, 0.6667, 0.4775], ["N", 0.3333, 1.0, 0.4775], ["N", 0.1667, 0.1667, 0.4775], ["N", 0.3333, 0.5, 0.4775], ["N", 0.5, 0.8333, 0.4775], ["N", 0.5, 0.3333, 0.4775], ["N", 0.6667, 0.6667, 0.4775], ["N", 0.8333, 1.0, 0.4775], ["N", 0.6667, 0.1667, 0.4775], ["N", 0.8333, 0.5, 0.4775], ["N", 0.0, 0.8333, 0.4775], ["N", 1.0, 0.3333, 0.4775], ["Ga", 0.1667, 0.6667, 0.4354], ["Ga", 0.3333, 1.0, 0.4354], ["Ga", 0.1667, 0.1667, 0.4354], ["Ga", 0.3333, 0.5, 0.4354], ["Ga", 0.5, 0.8333, 0.4354], ["Ga", 0.5, 0.3333, 0.4354], ["Ga", 0.6667, 0.6667, 0.4354], ["Ga", 0.8333, 1.0, 0.4354], ["Ga", 0.6667, 0.1667, 0.4354], ["Ga", 0.8333, 0.5, 0.4354], ["Ga", 0.0, 0.8333, 0.4354], ["Ga", 1.0, 0.3333, 0.4354], ["N", 0.0, 0.5, 0.4217], ["N", 0.1667, 0.8333, 0.4217], ["N", 0.0, 0.0, 0.4217], ["N", 0.1667, 0.3333, 0.4217], ["N", 0.3333, 0.6667, 0.4217], ["N", 0.3333, 0.1667, 0.4217], ["N", 0.5, 0.5, 0.4217], ["N", 0.6667, 0.8333, 0.4217], ["N", 0.5, 0.0, 0.4217], ["N", 0.6667, 0.3333, 0.4217], ["N", 0.8333, 0.6667, 0.4217], ["N", 0.8333, 0.1667, 0.4217], ["Ga", 0.0, 0.5, 0.3796], ["Ga", 0.1667, 0.8333, 0.3796], ["Ga", 0.0, 0.0, 0.3796], ["Ga", 0.1667, 0.3333, 0.3796], ["Ga", 0.3333, 0.6667, 0.3796], ["Ga", 0.3333, 0.1667, 0.3796], ["Ga", 0.5, 0.5, 0.3796], ["Ga", 0.6667, 0.8333, 0.3796], ["Ga", 0.5, 0.0, 0.3796], ["Ga", 0.6667, 0.3333, 0.3796], ["Ga", 0.8333, 0.6667, 0.3796], ["Ga", 0.8333, 0.1667, 0.3796], ["N", 0.1667, 0.6667, 0.3659], ["N", 0.3333, 1.0, 0.3659], ["N", 0.1667, 0.1667, 0.3659], ["N", 0.3333, 0.5, 0.3659], ["N", 0.5, 0.8333, 0.3659], ["N", 0.5, 0.3333, 0.3659], ["N", 0.6667, 0.6667, 0.3659], ["N", 0.8333, 1.0, 0.3659], ["N", 0.6667, 0.1667, 0.3659], ["N", 0.8333, 0.5, 0.3659], ["N", 0.0, 0.8333, 0.3659], ["N", 1.0, 0.3333, 0.3659], ["H", 0.3333, 1.0, 0.3439], ["H", 0.1667, 0.1667, 0.3439], ["H", 0.3333, 0.5, 0.3439], ["H", 0.5, 0.8333, 0.3439], ["H", 0.6667, 0.6667, 0.3439], ["H", 0.6667, 0.1667, 0.3439], ["H", 0.8333, 0.5, 0.3439], ["H", 0.0, 0.8333, 0.3439], ["H", 1.0, 0.3333, 0.3439], ["Ga", 0.9991, 0.5007, 0.0002], ["Ga", 0.159, 0.8303, 0.9989], ["Ga", 0.9976, 0.9958, 0.0003], ["Ga", 0.1604, 0.332, 0.9993], ["Ga", 0.3362, 0.6734, 0.0006], ["Ga", 0.3277, 0.1604, 0.9972], ["Ga", 0.498, 0.4939, 0.0049], ["Ga", 0.6654, 0.8375, 0.0002], ["Ga", 0.4932, 0.9999, 0.9991], ["Ga", 0.6641, 0.3355, 0.0003], ["Ga", 0.8264, 0.6662, 0.0018], ["Ga", 0.8336, 0.1698, 0.9999], ["N", 0.1674, 0.6686, 0.013], ["N", 0.3262, 0.995, 0.0134], ["N", 0.1639, 0.1661, 0.0125], ["N", 0.3307, 0.5015, 0.0135], ["N", 0.5002, 0.8381, 0.014], ["N", 0.4947, 0.3241, 0.0147], ["N", 0.6609, 0.6686, 0.0148], ["N", 0.8333, 0.0019, 0.0138], ["N", 0.6629, 0.1665, 0.0124], ["N", 0.8312, 0.5013, 0.0143], ["N", 0.9959, 0.8298, 0.0144], ["N", 0.9985, 0.335, 0.0145], ["Ga", 0.1667, 0.6674, 0.0554], ["Ga", 0.3323, 0.9995, 0.0552], ["Ga", 0.167, 0.1668, 0.055], ["Ga", 0.3319, 0.5001, 0.0559], ["Ga", 0.5003, 0.8345, 0.0558], ["Ga", 0.499, 0.3302, 0.0563], ["Ga", 0.6666, 0.668, 0.0565], ["Ga", 0.8337, 0.0006, 0.0557], ["Ga", 0.666, 0.1663, 0.0551], ["Ga", 0.8332, 0.5, 0.0559], ["Ga", 0.0002, 0.8332, 0.056], ["Ga", 0.0, 0.3335, 0.0559], ["N", 0.0, 0.5, 0.0695], ["N", 0.1667, 0.8333, 0.0695], ["N", 0.0, 0.0, 0.0695], ["N", 0.1667, 0.3333, 0.0695], ["N", 0.3333, 0.6667, 0.0695], ["N", 0.3333, 0.1667, 0.0695], ["N", 0.5, 0.5, 0.0695], ["N", 0.6667, 0.8333, 0.0695], ["N", 0.5, 0.0, 0.0695], ["N", 0.6667, 0.3333, 0.0695], ["N", 0.8333, 0.6667, 0.0695], ["N", 0.8333, 0.1667, 0.0695], ["Ga", 0.0, 0.5, 0.1116], ["Ga", 0.1667, 0.8333, 0.1116], ["Ga", 0.0, 0.0, 0.1116], ["Ga", 0.1667, 0.3333, 0.1116], ["Ga", 0.3333, 0.6667, 0.1116], ["Ga", 0.3333, 0.1667, 0.1116], ["Ga", 0.5, 0.5, 0.1116], ["Ga", 0.6667, 0.8333, 0.1116], ["Ga", 0.5, 0.0, 0.1116], ["Ga", 0.6667, 0.3333, 0.1116], ["Ga", 0.8333, 0.6667, 0.1116], ["Ga", 0.8333, 0.1667, 0.1116], ["N", 0.1667, 0.6667, 0.1254], ["N", 0.3333, 1.0, 0.1254], ["N", 0.1667, 0.1667, 0.1254], ["N", 0.3333, 0.5, 0.1254], ["N", 0.5, 0.8333, 0.1254], ["N", 0.5, 0.3333, 0.1254], ["N", 0.6667, 0.6667, 0.1254], ["N", 0.8333, 1.0, 0.1254], ["N", 0.6667, 0.1667, 0.1254], ["N", 0.8333, 0.5, 0.1254], ["N", 0.0, 0.8333, 0.1254], ["N", 1.0, 0.3333, 0.1254], ["Ga", 0.1667, 0.6667, 0.1674], ["Ga", 0.3333, 1.0, 0.1674], ["Ga", 0.1667, 0.1667, 0.1674], ["Ga", 0.3333, 0.5, 0.1674], ["Ga", 0.5, 0.8333, 0.1674], ["Ga", 0.5, 0.3333, 0.1674], ["Ga", 0.6667, 0.6667, 0.1674], ["Ga", 0.8333, 1.0, 0.1674], ["Ga", 0.6667, 0.1667, 0.1674], ["Ga", 0.8333, 0.5, 0.1674], ["Ga", 0.0, 0.8333, 0.1674], ["Ga", 1.0, 0.3333, 0.1674], ["N", 0.0, 0.5, 0.1811], ["N", 0.1667, 0.8333, 0.1811], ["N", 0.0, 0.0, 0.1811], ["N", 0.1667, 0.3333, 0.1811], ["N", 0.3333, 0.6667, 0.1811], ["N", 0.3333, 0.1667, 0.1811], ["N", 0.5, 0.5, 0.1811], ["N", 0.6667, 0.8333, 0.1811], ["N", 0.5, 0.0, 0.1811], ["N", 0.6667, 0.3333, 0.1811], ["N", 0.8333, 0.6667, 0.1811], ["N", 0.8333, 0.1667, 0.1811], ["Ga", 0.0, 0.5, 0.2232], ["Ga", 0.1667, 0.8333, 0.2232], ["Ga", 0.0, 0.0, 0.2232], ["Ga", 0.1667, 0.3333, 0.2232], ["Ga", 0.3333, 0.6667, 0.2232], ["Ga", 0.3333, 0.1667, 0.2232], ["Ga", 0.5, 0.5, 0.2232], ["Ga", 0.6667, 0.8333, 0.2232], ["Ga", 0.5, 0.0, 0.2232], ["Ga", 0.6667, 0.3333, 0.2232], ["Ga", 0.8333, 0.6667, 0.2232], ["Ga", 0.8333, 0.1667, 0.2232], ["N", 0.1667, 0.6667, 0.2369], ["N", 0.3333, 1.0, 0.2369], ["N", 0.1667, 0.1667, 0.2369], ["N", 0.3333, 0.5, 0.2369], ["N", 0.5, 0.8333, 0.2369], ["N", 0.5, 0.3333, 0.2369], ["N", 0.6667, 0.6667, 0.2369], ["N", 0.8333, 1.0, 0.2369], ["N", 0.6667, 0.1667, 0.2369], ["N", 0.8333, 0.5, 0.2369], ["N", 0.0, 0.8333, 0.2369], ["N", 1.0, 0.3333, 0.2369], ["H", 0.3333, 1.0, 0.2589], ["H", 0.1667, 0.1667, 0.2589], ["H", 0.3333, 0.5, 0.2589], ["H", 0.5, 0.8333, 0.2589], ["H", 0.6667, 0.6667, 0.2589], ["H", 0.6667, 0.1667, 0.2589], ["H", 0.8333, 0.5, 0.2589], ["H", 0.0, 0.8333, 0.2589], ["H", 1.0, 0.3333, 0.2589], ["O", 0.2841, 0.4691, 0.9065], ["Sn", 0.6465, 0.5135, 0.9366], ["Ta", 0.4185, 0.3221, 0.6697], ["O", 0.2783, 0.7388, 0.7977], ["Sn", 0.2512, 0.4798, 0.831], ["O", 0.3503, 0.1084, 0.9012], ["O", 0.4835, 0.0222, 0.807], ["O", 0.3247, 0.3529, 0.7376], ["O", 0.184, 0.2984, 0.8079], ["O", 0.9996, 0.4956, 0.6441], ["O", 0.7066, 0.4651, 0.8292], ["O", 0.5353, 0.4077, 0.9008], ["O", 0.1693, 0.0962, 0.8532], ["Sn", 0.0888, 0.8883, 0.8596], ["Sn", 0.4654, 0.5853, 0.8824], ["O", 0.2383, 0.1804, 0.6896], ["Sn", 0.8432, 0.5183, 0.6658], ["O", 0.4057, 0.4496, 0.8493], ["Sn", 0.2826, 0.2632, 0.7758], ["Ta", 0.9307, 0.7595, 0.785], ["O", 0.8625, 0.0887, 0.8681], ["Sn", 0.9473, 0.7877, 0.9338], ["O", 0.5402, 0.6195, 0.9236], ["O", 0.9648, 0.9546, 0.9614], ["O", 0.7331, 0.8527, 0.7014], ["O", 0.2347, 0.6468, 0.6953], ["O", 0.873, 0.7697, 0.7486], ["Sn", 0.8496, 0.3956, 0.937], ["O", 0.8838, 0.0926, 0.8067], ["O", 0.5117, 0.6847, 0.7378], ["Sn", 0.7644, 0.1831, 0.8842], ["Sn", 0.023, 0.128, 0.8367], ["Sn", 0.4294, 0.869, 0.8642], ["O", 0.7902, 0.6742, 0.9629], ["O", 0.5079, 0.6587, 0.6288], ["O", 0.7047, 0.0338, 0.9156], ["O", 0.1942, 0.8597, 0.6417], ["O", 0.6204, 0.9161, 0.7703], ["O", 0.6116, 0.9078, 0.8397], ["Sn", 0.5785, 0.8891, 0.7208], ["Sn", 0.8582, 0.7619, 0.7069], ["Sn", 0.1678, 0.9969, 0.6658], ["O", 0.1041, 0.1208, 0.7563], ["O", 0.1274, 0.8234, 0.9584], ["O", 0.069, 0.4841, 0.817], ["Sn", 0.1074, 0.1919, 0.7174], ["O", 0.4737, 0.2418, 0.8464], ["Sn", 0.1044, 0.5725, 0.7782], ["O", 0.1013, 0.871, 0.904], ["O", 0.9852, 0.6867, 0.6969], ["O", 0.6463, 0.6674, 0.8598], ["O", 0.5285, 0.2632, 0.6855], ["O", 0.1864, 0.3537, 0.6433], ["O", 0.7608, 0.706, 0.802], ["O", 0.0376, 0.1239, 0.9168], ["O", 0.3427, 0.1241, 0.7872], ["Sn", 0.3288, 0.5269, 0.7221], ["O", 0.8419, 0.3448, 0.8567], ["O", 0.7063, 0.3386, 0.6402], ["O", 0.4225, 0.5022, 0.6865], ["Sn", 0.1658, 0.7507, 0.7223], ["O", 0.5036, 0.0144, 0.6453], ["O", 0.8223, 0.8531, 0.9117], ["O", 0.8055, 0.1388, 0.6462], ["O", 0.4575, 0.975, 0.9592], ["Ta", 0.8909, 0.4977, 0.834], ["O", 0.6811, 0.3691, 0.9604], ["Sn", 0.6712, 0.1932, 0.6716], ["Ta", 0.511, 0.2366, 0.8847], ["Sn", 0.6858, 0.0452, 0.8052], ["Sn", 0.355, 0.5066, 0.9471], ["O", 0.5614, 0.0844, 0.8713], ["O", 0.0393, 0.563, 0.7401], ["O", 0.724, 0.2475, 0.8017], ["O", 0.2821, 0.6618, 0.6413], ["O", 0.269, 0.9173, 0.6943], ["O", 0.705, 0.6016, 0.6863], ["Sn", 0.35, 0.8364, 0.6644], ["Sn", 0.8705, 0.0169, 0.6674], ["O", 0.5217, 0.4411, 0.6406], ["O", 0.9308, 0.59, 0.7933], ["O", 0.9129, 0.8983, 0.8494], ["O", 0.6832, 0.2813, 0.9076], ["O", 0.5474, 0.8036, 0.8912], ["O", 0.1371, 0.8237, 0.7631], ["Sn", 0.5208, 0.8672, 0.9337], ["O", 0.005, 0.5129, 0.9614], ["O", 0.1753, 0.358, 0.96], ["O", 0.4857, 0.4553, 0.9656], ["O", 0.671, 0.8802, 0.9609], ["O", 0.4966, 0.7974, 0.6822], ["O", 0.9402, 0.3315, 0.9078], ["O", 0.1468, 0.3881, 0.7041], ["O", 0.2587, 0.5378, 0.7632], ["Sn", 0.1002, 0.3024, 0.9009], ["O", 0.0274, 0.0276, 0.6415], ["O", 0.9261, 0.1409, 0.7006], ["O", 0.8191, 0.3675, 0.6915], ["O", 0.8719, 0.6702, 0.6404], ["O", 0.4945, 0.3874, 0.7927], ["O", 0.3265, 0.164, 0.6419], ["Sn", 0.5882, 0.6821, 0.6676], ["O", 0.3774, 0.8244, 0.7405], ["Sn", 0.8574, 0.0274, 0.9392], ["Sn", 0.2726, 0.921, 0.7985], ["Sn", 0.2889, 0.9723, 0.9341], ["O", 0.4439, 0.6131, 0.8062], ["O", 0.334, 0.6475, 0.8594], ["Sn", 0.4342, 0.7325, 0.7742], ["O", 0.8411, 0.5725, 0.9188], ["O", 0.74, 0.8494, 0.6446], ["O", 0.6275, 0.0716, 0.7061], ["O", 0.0777, 0.8853, 0.8112], ["O", 0.9789, 0.6625, 0.8536], ["O", 0.3659, 0.8656, 0.9085], ["O", 0.1079, 0.3233, 0.8587], ["Sn", 0.15, 0.4838, 0.6652], ["Sn", 0.5839, 0.5545, 0.8213], ["O", 0.3764, 0.6876, 0.9598], ["Sn", 0.7486, 0.8727, 0.8715], ["Sn", 0.5403, 0.2376, 0.8072], ["O", 0.0071, 0.9488, 0.6938], ["O", 0.314, 0.1296, 0.9589], ["O", 0.854, 0.1892, 0.9607], ["O", 0.2713, 0.8909, 0.8459]]}, "definitions": "The barrier for holes is the channel's valence edge less the insulator's, and that for electrons is the insulator's conduction edge less the channel's. By our own rule, the glass's valence edge passes over one filled level for every 20 anions, which in oxides usually puts it 0.2 to 0.7 eV under the highest, and with nitrogen can put it further. Its conduction edge passes over up to as many empty levels that are spread over fewer than ten atoms.", "run_times": ["r²SCAN and HSE06 on the channel's crystal (4 atoms): 11 s on 16 vCPUs (Intel Xeon).", "melt, quench and vibrations of the glass with PET-MAD, 6 runs (110 atoms): 2,074 to 2,955 s each on 4 vCPUs (AMD EPYC).", "r²SCAN relaxation of the glass in the DFT code, 6 runs (110 atoms): 148 to 590 s each on 16 vCPUs (AMD EPYC, Intel Xeon).", "levels of the glass in the DFT code, once with HSE06 and twice with dielectric-dependent PBE0, 6 runs (110 atoms): 333 to 994 s each on 16 vCPUs (AMD EPYC, Intel Xeon).", "melt and quench of the insulator on the channel with PET-MAD, 10 runs (293 atoms): 1,100 to 2,008 s each on 16 vCPUs (AMD EPYC).", "r²SCAN relaxation of the stack in the DFT code, 10 runs (383 atoms): 364 to 885 s each on 16 vCPUs (AMD EPYC, Intel Xeon)."]}